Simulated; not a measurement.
{"formula": "Gd", "space_group": "R-3m", "property": "plasma frequency and Fermi velocity", "method": {"name": "r²SCAN", "program": "The DFT code and BoltzTraP2 26.3.1", "known_error": "In our tests on 28 metals, its plasma frequencies missed the measured ones by 13% in the median and were mostly too high, most of all in the magnets Fe and FeSn, at 1.7 and 2.6 times the measured."}, "notes": ["BoltzTraP2 interpolated the bands from 299 irreducible k-points. The sums over the Fermi surface are at 300 K, without spin–orbit coupling. The plasma frequency is Drude's, unscreened. All electrons are taken to have one mean free path λ, which isn't calculated. Correlations that make electrons heavier are left out.", "These are the figures of the magnetic order that is given, and can change much with that order.", "The remaining notes are on the crystal's structure and ground state.", "A real form can lie above another if it is made at high pressure or temperature. DFT can also misrank two forms, as r²SCAN puts rutile above anatase, and hcp Co above bcc.", "r²SCAN can choose the wrong magnetic order in a metal."], "caution": "The crystal's structure or ground state is in some doubt; see the notes after the results.", "values": {"plasma_frequency_eV": 2.44, "rms_fermi_velocity_1e5_m_per_s": 3.22, "resistivity_times_mean_free_path_1e-16_ohm_m2": 28.0, "lowest_plasma_frequency_eV": 1.47, "highest_plasma_frequency_eV": 2.8, "resistivity_times_mean_free_path_along_best_axis_1e-16_ohm_m2": 21.4, "resistivity_times_mean_free_path_along_worst_axis_1e-16_ohm_m2": 72.0}, "structure": {"cell": {"a": 3.665, "c": 26.536}, "sites": [["Gd", "3a", 0, 0, 0], ["Gd", "6c", 0, 0, 0.2231]], "relaxed_in": "r²SCAN", "starting_structure": "a calculated one from the Materials Project"}, "ground_state": {"method": "r²SCAN", "program": "dft", "energy_above_hull_meV_per_atom": 21, "magnetic_order": "antiferromagnetic"}, "notes_on_the_results": {"notes": ["The plasma frequency is 2.80 eV in the ab plane and 1.47 along c, with a root mean square of 2.44. On their own k-mesh, these sums have 0.75 states per eV and atom at the Fermi level.", "The resistivity times λ is 21.4 × 10⁻¹⁶ Ω m² in the ab plane and 72.0 along c, with a harmonic mean of 28.0.", "The remaining notes are on the crystal's structure and ground state.", "Another structure of this formula, a measured one (COD 9010991) in space group P6_3/mmc, lies 21 meV per atom below the crystal.", "A non-collinear magnetic order, of which none was calculated, is likely to be lower."]}, "run_times": {"this_property": ["r²SCAN single point with band energies, 5 runs (6 atoms, 1,352 k-points, spin-polarised): from 30 s (bands at 44 k-points) to 67 s (bands at 320 k-points) on 16 vCPUs (AMD EPYC), summing to 3.8 min.", "BoltzTraP2, band interpolation and Boltzmann transport, 3 runs (6 atoms, 14 bands): from 5 s (299 irreducible k-points) to 10 s (44 irreducible k-points) on 4 vCPUs (Intel Xeon), summing to 21 s.", "Together these used 62 vCPU-minutes."]}}